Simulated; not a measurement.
{"formula": "Cr3B4", "space_group": "Immm", "property": "relaxed structure and ground state", "method": {"name": "PBE+D3", "program": "dft", "in_general": "The crystal is relaxed with density functional theory in a plane-wave PAW code, using PBE+D3, with spin. That is PBE, a GGA functional, with the D3(BJ) correction for dispersion forces. DFT starts from a learned potential's guess (PET-MAD or PET-OMat) where that lies near the starting structure, and from the starting structure too where the guess goes far. A few collinear magnetic orders are tried wherever a moment survives, and the relaxation keeps the starting symmetry unless such an order lowers it. All this is at 0 K, for perfectly ordered crystals, without zero-point energy, spin–orbit coupling or a Hubbard U."}, "structure": {"cell": {"a": 2.916, "b": 2.888, "c": 12.914}, "sites": [["Cr", "2a", 0, 0, 0], ["Cr", "4j", 0.5, 0, 0.1861], ["B", "4i", 0, 0, 0.4336], ["B", "4j", 0.5, 0, 0.36]], "relaxed_in": "PBE+D3", "starting_structure": "a measured one from the Crystallography Open Database", "before_relaxation": {"space_group": "Immm", "cell": {"a": 2.952, "b": 2.986, "c": 13.02}, "sites": [["Cr", "2a", 0, 0, 0], ["Cr", "4j", 0.5, 0, 0.1861], ["B", "4i", 0, 0, 0.4351], ["B", "4j", 0.5, 0, 0.3607]]}}, "values": {"volume_Å3_per_atom": 7.77, "density_g_per_cm3": 6.08, "formation_energy_eV_per_atom": -0.512, "band_gap_eV": 0.0, "magnetic_order": "none"}, "measured": ["Measured at an unlisted temperature: a = 2.952 Å, b = 2.986 Å and c = 13.020 Å (Acta Chemica Scandinavica, 1961; COD 1511725). The relaxed volume is 5.2% smaller. In the measured cell, the relaxed fractional coordinates put every atom within 0.02 Å of its measured place."], "notes_on_the_results": {"notes": ["Relaxed Cr₃B₄: space group Immm, 7 atoms in the primitive cell, 7.77 Å³ per atom, 6.08 g/cm³", "Neighbours: Cr1 has 12 B (8 at 2.22 and 4 at 2.31 Å) and 8 Cr (4 at 2.81, 2 at 2.89 and 2 at 2.92 Å). Cr2 has 7 B (2 at 2.12, 4 at 2.14 and 1 at 2.24 Å) and 10 Cr at 2.63 to 2.92 Å. B1 has 3 B (1 at 1.72 and 2 at 1.74 Å) and 6 Cr (2 at 2.12 and 4 at 2.22 Å). B2 has 2 B at 1.74 Å (114° apart) and 7 Cr (4 at 2.14, 1 at 2.24 and 2 at 2.31 Å).", "Formation energy: −0.512 eV per atom, from antiferromagnetic bcc Cr (space group Im-3m) and α-rhombohedral B (space group R-3m).", "Magnetism: no moments. No lower state came from starting with parallel or opposed spins.", "Band gap (PBE+D3): none, so it is a metal. The density of states at the Fermi level, averaged over about 0.1 eV, is 0.65 per eV per atom."]}, "run_times": {"this_calculation": ["PBE+D3 single point, 18 runs: from 4 s (7 atoms, 576 k-points, light settings) to 11 s (7 atoms, 512 k-points, spin-polarised, light settings) on 4 vCPUs (AMD EPYC), summing to 2.2 min.", "PBE+D3 single point, 2 runs (14 atoms, spin-polarised, light settings): 6 s (256 k-points) and 9 s (288 k-points) on 16 vCPUs (AMD EPYC).", "PBE+D3 relaxation (7 atoms, 675 k-points, 7 steps): 7 s on 4 vCPUs (AMD EPYC).", "PBE+D3 relaxation, 2 runs (14 atoms, 288 k-points, spin-polarised): 12 s (8 steps) and 13 s (9 steps) on 16 vCPUs (AMD EPYC).", "PBE+D3 single point with band energies (7 atoms, 800 k-points, bands at 623 k-points): 8 s on 4 vCPUs (AMD EPYC).", "s-dftd3, D3 dispersion energies at several volumes (7 atoms): 1 s on 4 vCPUs (AMD EPYC).", "Together these used 20 vCPU-minutes."]}}